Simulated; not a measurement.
{"formula": "ThVO4Cl", "space_group": "C2/m", "property": "band gap", "method": {"name": "HSE06, without phonons or spin–orbit coupling, but for the values that name the coupling", "program": "dft"}, "notes": ["HSE06's band edges were sought on its k-mesh, at points where the ground state's bands lie at or near their edges, and where its own levels pointed to a narrower gap. So a place that symmetry doesn't fix is usually taken from those bands, and is only rough.", "The change that spin–orbit coupling makes to the gap is from HSE06 made self-consistent with it.", "Coordinates of k are in the reciprocal axes of the conventional cell."], "values": {"band_gap_eV": 4.02, "gap_type": "indirect", "valence_top_at": "Γ", "conduction_bottom_at": "zone-boundary point k = (0, 0, 0.5)", "least_direct_gap_eV": 4.22, "least_direct_gap_at": "near k = (0, 0.21, 0)", "band_gap_with_spin_orbit_eV": 4.0, "least_direct_gap_with_spin_orbit_eV": 4.21}, "structure": {"cell": {"a": 10.284, "b": 7.24, "c": 6.82, "beta": 105.59}, "sites": [["Th", "4i", 0.2347, 0, 0.1298], ["V", "4i", 0.3629, 0, 0.7306], ["O", "4i", 0.286, 0, 0.4799], ["O", "4i", 0.4688, 0, 0.2276], ["O", "8j", 0.1907, 0.3181, 0.1423], ["Cl", "4i", 0.0171, 0, 0.7642]], "relaxed_in": "r²SCAN", "starting_structure": "a calculated one from the Alexandria database"}, "ground_state": {"method": "r²SCAN", "program": "dft", "energy_above_hull_meV_per_atom": 0, "band_gap_eV": 3.08, "band_gap_with_spin_orbit_eV": 3.07, "magnetic_order": "none"}, "notes_on_the_results": {"on_the_method": {"known_error": "In our tests on 35 oxides of early transition metals to which it gave over 4 eV, HSE06's gap was always wider than the measured one, mostly an edge of absorption, by 1.0 eV on average."}}, "run_times": {"this_property": ["HSE06 single point with band energies, 2 runs (14 atoms): 8 s (18 k-points, bands at 1 k-point) and 16 s (3×3×3 k-mesh, bands at 8 k-points) on 16 vCPUs (AMD EPYC).", "HSE06+SOC single point with band energies (14 atoms, 18 k-points, bands at 1 k-point): 59 s on 16 vCPUs (AMD EPYC).", "Together these used 22 vCPU-minutes."]}}